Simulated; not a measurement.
{"material": "Sc₃CoC₄ on Si(001)", "family": "metallic compounds on silicon and germanium", "design": {"semiconductor": "Si", "face": "(001)", "contact": "Sc3CoC4"}, "name": "Sc₃CoC₄ on Si(001)", "semiconductor": "Si", "semiconductor_face": "(001)", "contact": "Sc3CoC4", "contact_structure": "relaxed from COD 4109719", "contact_space_group": "Immm", "spin": "none, so any magnetic order is left out", "terminating_element": null, "segregated_element": null, "method": "Periodic cells of alternating semiconductor and contact, each with two interfaces and its own orientation of the contact, which takes the strain. The learned potential PET-MAD chose each cell's endings and arrangement. Our DFT code then relaxed all but the semiconductor's middle in r²SCAN (PAW, 480 eV). A barrier joins r²SCAN's Fermi level to the bulk's HSE06 band edges through the electrostatic potential in that middle, with spin–orbit coupling in the valence edge. It and the interface energy are means of the cell's two interfaces. The interface energy is against the bulk semiconductor and the strained contact, whose strain energy is the learned potential's, at the chemical potentials given, which are in the middle of any range that is left free, and against the pure element for any added atoms. That with no reservoir has each cell at the potentials that favour it least, of those that the two crystals allow. A relaxation has settled once its forces are under 0.12 eV/Å and the next step promises under 0.03 eV, or once they are under 0.35 eV/Å and two steps have gained under 0.03 eV.", "check_against_measurements": {"summary": "This method failed its comparison with measurements on such contacts. Against published barriers of 12 compound contacts on Si and Ge, half of them sputtered nitrides and most with one reading, it was 0.30 eV off (root mean square). The difference between two contacts was 0.36 eV off, which is worse than the 0.26 eV of predicting none, and had the right sign in only 7 of 18 pairs that differ by 0.2 eV or more. Three of the nitrides, including the worst miss, had an amorphous layer at the interface, which the calculation lacks, but it fails without them too. SiGe and interface energies are unchecked. So these values are this method's, and aren't known to be a real contact's.", "properties": {}}, "notes": ["every interface is clean and at 0 K; the search lets the outer 3 to 4 Å of each crystal mix, which for a reactive metal can take up most or all of the contact, as that may be only 11 Å thick", "the search is short and can miss the lowest arrangement, and the barriers have no image lowering or band bending", "the k-mesh is shifted to leave out the zone's centre, so states at a band's very edge aren't sampled; a negative barrier means that the Fermi level lies in the band, and its size is rough", "VASP supplied the band edges' small steps from the k-mesh to the true extrema, and the spin–orbit shift"], "caution": "Some of these results are doubtful; see the notes after them.", "electron_barrier_eV": 0.24, "hole_barrier_eV": 0.88, "hse06_band_gap_eV": 1.12, "interface_energy_J_per_m2": 0.34, "interface_energy_with_no_reservoir_J_per_m2": 1.81, "values_are": "means over the cells", "cells_without_a_result": 0, "barrier_standard_error_eV": 0.1, "barrier_standard_error_is": "from these cells' scatter", "chemical_potentials_against_the_elements_eV": {"Si": 0.0, "Sc": -0.54, "Co": -1.63, "C": -0.41}, "cells": [{"contact_face": "(001)", "contact_strains_percent": [5.7, -5.5], "area_angstrom2": 88.8, "formula": "C48Co12Sc51Si119", "electron_barrier_eV": 0.14, "hole_barrier_eV": 0.98, "interface_energy_J_per_m2": 0.21, "rough_electron_barriers_at_the_semiconductors_upper_and_lower_faces_from_the_field_in_its_middle_eV": [0.19, 0.08], "k_mesh": [6, 2, 1], "largest_force_eV_per_angstrom": 0.119, "relaxation_settled": true, "thickest_mixed_layer_angstrom": 2.2, "contact_atoms": 111, "contact_atoms_over_3.6_angstrom_from_the_semiconductors": 84, "structure_from_the_learned_potential": {"lattice_angstrom": [[3.846, 3.846, 0.0], [-11.539, 11.539, 0.0], [-5.702, 3.517, 41.994]], "species": ["C", "C", "C", "C", "C", "C", "C", "C", "C", "C", "C", "C", "Sc", "Sc", "Sc", "Sc", "Sc", "Sc", "Sc", "Sc", "Sc", "Sc", "Sc", "Sc", "Si", "Si", "Si", "Si", "Si", "Si", "Si", "Si", "Si", "Si", "Si", "Sc", "Si", "Sc", "Si", "Si", "Si", "Si", "Si", "Si", "Si", "Si", "Si", "Si", "Si", "Si", "Si", "Si", "Si", "Si", "Si", "Si", "Si", "Si", "Si", "Si", "Si", "Si", "Si", "Si", "Si", "Si", "Si", "Si", "Si", "Si", "Si", "Si", "Si", "Si", "Si", "Si", "Si", "Si", "Si", "Si", "Si", "Si", "Si", "Si", "Si", "Si", "Si", "Si", "Si", "Si", "Si", "Si", "Si", "Si", "Si", "Si", "Si", "Si", "Si", "Si", "Si", "Si", "Si", "Si", "Si", "Si", "Si", "Si", "Si", "Si", "Si", "Si", "Si", "Si", "Si", "Si", "Si", "Si", "Si", "Si", "Si", "Si", "Si", "Si", "Si", "Si", "Si", "Si", "Si", "Si", "Si", "Si", "Si", "Si", "Si", "Si", "Si", "Si", "Si", "Si", "Sc", "Si", "Si", "Si", "Si", "Si", "Sc", "Sc", "Sc", "Sc", "Sc", "Sc", "Sc", "Sc", "Sc", "Sc", "Sc", "Sc", "C", "C", "C", "C", "C", "C", "C", "C", "C", "C", "C", "C", "Co", "Co", "Co", "Co", "Co", "Co", "Sc", "Sc", "Sc", "Sc", "Sc", "Sc", "C", "C", "C", "C", "C", "C", "C", "C", "C", "C", "C", "C", "Sc", "Sc", "Sc", "Sc", "Sc", "Sc", "Sc", "Sc", "Sc", "Sc", "Sc", "Sc", "C", "C", "C", "C", "C", "C", "C", "C", "C", "C", "C", "C", "Co", "Co", "Co", "Co", "Co", "Co", "Sc", "Sc", "Sc", "Sc", "Sc", "Sc"], "cartesian_positions_angstrom": [[-8.866, 13.559, -16.627], [-3.193, 7.708, -16.616], [-9.065, 12.12, -16.609], [-3.374, 6.258, -16.588], [-5.922, 11.407, -16.588], [-6.611, 6.86, -16.588], [-0.542, 2.634, -16.551], [-5.717, 12.829, -16.572], [-0.134, 5.635, -16.541], [0.055, 7.076, -16.544], [-0.739, 1.196, -16.552], [-6.449, 8.281, -16.56], [-4.636, 9.501, -16.066], [-10.855, 10.914, -16.06], [-7.737, 10.19, -16.014], [-1.352, 8.884, -16.0], [-1.967, 4.435, -15.947], [1.297, 3.849, -15.934], [-8.802, 12.941, -14.399], [-3.409, 7.109, -14.384], [-0.474, 1.881, -14.278], [0.0, 6.318, -14.271], [-5.857, 12.067, -14.258], [-6.756, 7.365, -14.201], [-5.094, 9.376, -13.458], [-10.433, 10.957, -13.452], [-8.087, 10.433, -13.357], [-1.24, 8.876, -13.305], [-1.855, 4.217, -13.222], [1.621, 3.826, -13.192], [-3.256, 8.89, -12.158], [-4.396, 11.81, -11.791], [3.533, 3.816, -11.707], [-0.113, 3.904, -11.645], [-3.618, 3.988, -11.631], [-2.096, 6.44, -11.645], [-6.977, 11.634, -11.558], [-5.498, 7.635, -11.22], [-0.064, 1.913, -10.335], [-7.624, 9.74, -10.301], [-7.724, 13.499, -10.294], [0.064, 5.785, -10.187], [-3.874, 9.906, -10.174], [-3.927, 5.708, -10.02], [1.882, 1.887, -8.938], [-9.6, 9.706, -8.933], [-1.883, 1.907, -8.84], [-5.787, 9.567, -8.832], [-1.908, 5.781, -8.788], [-2.006, 9.612, -8.74], [-5.767, 11.583, -7.562], [1.922, 3.8, -7.518], [-9.626, 11.56, -7.496], [-1.9, 3.828, -7.477], [-5.751, 7.695, -7.422], [-1.942, 7.68, -7.424], [-7.718, 7.699, -6.132], [-7.684, 11.549, -6.149], [-3.833, 3.853, -6.12], [-3.845, 7.691, -6.078], [-11.546, 11.533, -6.133], [0.018, 3.84, -6.124], [-7.693, 9.616, -4.76], [-7.693, 13.462, -4.76], [-3.846, 5.77, -4.76], [-3.846, 9.616, -4.76], [0.0, 1.923, -4.76], [0.0, 5.77, -4.76], [-5.77, 5.77, -3.4], [-5.77, 9.616, -3.4], [-1.923, 1.923, -3.4], [-1.923, 5.77, -3.4], [-9.616, 9.616, -3.4], [-9.616, 13.462, -3.4], [-5.77, 7.693, -2.04], [-5.77, 11.539, -2.04], [-1.923, 3.846, -2.04], [-1.923, 7.693, -2.04], [-9.616, 11.539, -2.04], [1.923, 3.846, -2.04], [-3.846, 3.846, -0.68], [-3.846, 7.693, -0.68], [-11.539, 11.539, -0.68], [0.0, 3.846, -0.68], [-7.693, 7.693, -0.68], [-7.693, 11.539, -0.68], [-3.846, 5.77, 0.68], [-3.846, 9.616, 0.68], [0.0, 1.923, 0.68], [0.0, 5.77, 0.68], [-7.693, 9.616, 0.68], [-7.693, 13.462, 0.68], [-1.923, 1.923, 2.04], [-1.923, 5.77, 2.04], [-9.616, 9.616, 2.04], [-9.616, 13.462, 2.04], [-5.77, 5.77, 2.04], [-5.77, 9.616, 2.04], [-1.923, 3.846, 3.4], [-1.923, 7.693, 3.4], [-9.616, 11.539, 3.4], [1.923, 3.846, 3.4], [-5.77, 7.693, 3.4], [-5.77, 11.539, 3.4], [-11.539, 11.539, 4.76], [0.0, 3.846, 4.76], [-7.693, 7.693, 4.76], [-7.693, 11.539, 4.76], [-3.846, 3.846, 4.76], [-3.846, 7.693, 4.76], [0.002, 1.923, 6.136], [0.0, 5.767, 6.131], [-7.676, 9.622, 6.118], [-7.669, 13.468, 6.122], [-3.886, 5.762, 6.115], [-3.861, 9.613, 6.115], [-1.96, 5.756, 7.448], [-9.59, 13.452, 7.474], [-9.584, 9.637, 7.484], [-5.765, 9.616, 7.493], [-1.964, 9.594, 7.493], [1.924, 5.76, 7.516], [-5.726, 11.565, 8.827], [-2.031, 7.641, 8.831], [-1.981, 3.868, 8.842], [-5.81, 7.679, 8.845], [1.968, 3.808, 8.86], [-9.509, 11.562, 8.864], [-0.115, 7.675, 10.154], [-0.032, 3.838, 10.161], [-11.416, 11.577, 10.219], [-7.702, 7.742, 10.237], [-3.94, 7.648, 10.243], [-7.575, 11.64, 10.239], [0.35, 5.822, 11.504], [-3.986, 9.62, 11.547], [-4.201, 5.671, 11.565], [-7.602, 9.72, 11.581], [-0.048, 1.961, 11.679], [-7.54, 13.523, 11.71], [1.995, 3.757, 12.009], [-2.244, 9.363, 13.051], [-9.386, 10.19, 13.023], [-5.767, 9.74, 13.058], [-2.818, 4.908, 13.258], [-0.464, 4.525, 13.247], [-7.703, 7.907, 14.011], [-1.985, 2.28, 14.012], [-4.308, 7.354, 14.094], [1.253, 1.401, 14.048], [-7.184, 12.142, 14.064], [-1.137, 6.929, 14.224], [3.16, 3.412, 15.671], [-9.057, 10.398, 15.702], [-2.494, 9.308, 15.764], [-5.755, 9.826, 15.741], [0.056, 4.129, 15.775], [-3.096, 4.84, 15.866], [-7.029, 13.07, 16.279], [1.367, 2.197, 16.278], [-7.604, 8.649, 16.316], [-3.932, 11.059, 16.325], [1.873, 5.331, 16.311], [-4.523, 6.639, 16.37], [-10.392, 12.296, 16.294], [-1.779, 2.91, 16.33], [-4.327, 8.074, 16.366], [-7.192, 11.623, 16.331], [-1.31, 6.05, 16.412], [-1.111, 7.487, 16.45], [-4.766, 5.11, 17.925], [-1.508, 4.453, 17.907], [-4.137, 9.568, 17.884], [-10.623, 10.8, 17.836], [-7.394, 10.17, 17.859], [1.647, 3.765, 17.851], [-2.842, 7.046, 17.929], [0.387, 6.381, 17.91], [-6.073, 7.652, 17.888], [-8.679, 12.714, 17.836], [-5.466, 12.088, 17.856], [-0.294, 1.842, 17.858], [-1.122, 7.421, 19.412], [-1.75, 2.907, 19.384], [-4.369, 8.062, 19.401], [-6.958, 13.139, 19.354], [-7.594, 8.675, 19.371], [1.412, 2.238, 19.364], [-4.578, 6.612, 19.399], [-1.337, 5.974, 19.406], [-3.955, 11.076, 19.378], [-10.363, 12.339, 19.368], [-7.177, 11.699, 19.366], [1.862, 5.308, 19.379], [-2.54, 9.256, 20.157], [-3.154, 4.77, 20.139], [-5.768, 9.876, 20.138], [3.213, 3.441, 20.117], [-8.986, 10.494, 20.117], [0.045, 4.108, 20.125], [-1.241, 6.693, 21.632], [-1.894, 2.184, 21.604], [-4.46, 7.331, 21.633], [-7.048, 12.417, 21.613], [-7.675, 7.952, 21.628], [1.286, 1.518, 21.608], [-2.646, 8.533, 22.394], [-3.277, 4.05, 22.364], [-5.852, 9.156, 22.392], [-8.439, 14.257, 22.354], [-9.071, 9.775, 22.37], [-0.088, 3.388, 22.344], [-3.062, 5.496, 22.366], [0.142, 4.835, 22.351], [-2.435, 9.981, 22.392], [-8.861, 11.218, 22.368], [-5.642, 10.6, 22.39], [3.323, 4.165, 22.354], [-2.842, 7.029, 23.869], [0.403, 6.369, 23.846], [-6.049, 7.648, 23.904], [-8.661, 12.725, 23.848], [-5.426, 12.108, 23.882], [-0.346, 1.852, 23.836], [-4.761, 5.117, 23.879], [-1.555, 4.454, 23.852], [-4.132, 9.575, 23.915], [-10.592, 10.797, 23.867], [-7.356, 10.182, 23.899], [1.601, 3.762, 23.847]]}, "structure_relaxed_in_r2scan": {"lattice_angstrom": [[3.846, 3.846, 0.0], [-11.539, 11.539, 0.0], [-5.673, 3.52, 41.985]], "species": ["C", "C", "C", "C", "C", "C", "C", "C", "C", "C", "C", "C", "Sc", "Sc", "Sc", "Sc", "Sc", "Sc", "Sc", "Sc", "Sc", "Sc", "Sc", "Sc", "Si", "Si", "Si", "Si", "Si", "Si", "Si", "Si", "Si", "Si", "Si", "Sc", "Si", "Sc", "Si", "Si", "Si", "Si", "Si", "Si", "Si", "Si", "Si", "Si", "Si", "Si", "Si", "Si", "Si", "Si", "Si", "Si", "Si", "Si", "Si", "Si", "Si", "Si", "Si", "Si", "Si", "Si", "Si", "Si", "Si", "Si", "Si", "Si", "Si", "Si", "Si", "Si", "Si", "Si", "Si", "Si", "Si", "Si", "Si", "Si", "Si", "Si", "Si", "Si", "Si", "Si", "Si", "Si", "Si", "Si", "Si", "Si", "Si", "Si", "Si", "Si", "Si", "Si", "Si", "Si", "Si", "Si", "Si", "Si", "Si", "Si", "Si", "Si", "Si", "Si", "Si", "Si", "Si", "Si", "Si", "Si", "Si", "Si", "Si", "Si", "Si", "Si", "Si", "Si", "Si", "Si", "Si", "Si", "Si", "Si", "Si", "Si", "Si", "Si", "Si", "Si", "Sc", "Si", "Si", "Si", "Si", "Si", "Sc", "Sc", "Sc", "Sc", "Sc", "Sc", "Sc", "Sc", "Sc", "Sc", "Sc", "Sc", "C", "C", "C", "C", "C", "C", "C", "C", "C", "C", "C", "C", "Co", "Co", "Co", "Co", "Co", "Co", "Sc", "Sc", "Sc", "Sc", "Sc", "Sc", "C", "C", "C", "C", "C", "C", "C", "C", "C", "C", "C", "C", "Sc", "Sc", "Sc", "Sc", "Sc", "Sc", "Sc", "Sc", "Sc", "Sc", "Sc", "Sc", "C", "C", "C", "C", "C", "C", "C", "C", "C", "C", "C", "C", "Co", "Co", "Co", "Co", "Co", "Co", "Sc", "Sc", "Sc", "Sc", "Sc", "Sc"], "cartesian_positions_angstrom": [[-8.897, 13.592, -16.648], [-3.225, 7.731, -16.637], [-9.114, 12.163, -16.627], [-3.409, 6.296, -16.608], [-5.929, 11.441, -16.585], [-6.65, 6.882, -16.618], [-0.572, 2.66, -16.579], [-5.748, 12.86, -16.557], [-0.167, 5.67, -16.577], [0.05, 7.094, -16.568], [-0.768, 1.239, -16.582], [-6.448, 8.285, -16.566], [-4.663, 9.533, -16.102], [-10.897, 10.949, -16.088], [-7.76, 10.232, -16.015], [-1.376, 8.898, -16.002], [-1.992, 4.484, -15.94], [1.262, 3.882, -15.939], [-8.847, 12.998, -14.436], [-3.471, 7.15, -14.409], [-0.507, 1.942, -14.328], [-0.034, 6.352, -14.314], [-5.872, 12.096, -14.283], [-6.745, 7.349, -14.261], [-5.12, 9.385, -13.484], [-10.452, 11.016, -13.472], [-8.088, 10.544, -13.38], [-1.23, 8.944, -13.324], [-1.823, 4.196, -13.236], [1.609, 3.877, -13.208], [-3.271, 8.905, -12.197], [-4.402, 11.792, -11.769], [3.539, 3.824, -11.703], [-0.105, 3.875, -11.651], [-3.642, 3.976, -11.65], [-2.078, 6.426, -11.73], [-6.959, 11.606, -11.525], [-5.472, 7.596, -11.307], [-0.044, 1.913, -10.318], [-7.638, 9.714, -10.279], [-7.713, 13.493, -10.297], [0.042, 5.765, -10.189], [-3.866, 9.906, -10.186], [-3.905, 5.69, -10.038], [1.899, 1.868, -8.924], [-9.606, 9.701, -8.917], [-1.89, 1.914, -8.852], [-5.777, 9.553, -8.835], [-1.912, 5.774, -8.789], [-1.995, 9.623, -8.751], [-5.766, 11.571, -7.56], [1.925, 3.804, -7.533], [-9.624, 11.55, -7.478], [-1.902, 3.83, -7.476], [-5.748, 7.691, -7.413], [-1.943, 7.681, -7.434], [-7.718, 7.697, -6.13], [-7.68, 11.545, -6.144], [-3.833, 3.852, -6.121], [-3.841, 7.69, -6.075], [-11.552, 11.533, -6.132], [0.023, 3.838, -6.129], [-7.693, 9.616, -4.76], [-7.693, 13.462, -4.76], [-3.846, 5.77, -4.76], [-3.846, 9.616, -4.76], [0.0, 1.923, -4.76], [0.0, 5.77, -4.76], [-5.77, 5.77, -3.4], [-5.77, 9.616, -3.4], [-1.923, 1.923, -3.4], [-1.923, 5.77, -3.4], [-9.616, 9.616, -3.4], [-9.616, 13.462, -3.4], [-5.77, 7.693, -2.04], [-5.77, 11.539, -2.04], [-1.923, 3.846, -2.04], [-1.923, 7.693, -2.04], [-9.616, 11.539, -2.04], [1.923, 3.846, -2.04], [-3.846, 3.846, -0.68], [-3.846, 7.693, -0.68], [-11.539, 11.539, -0.68], [0.0, 3.846, -0.68], [-7.693, 7.693, -0.68], [-7.693, 11.539, -0.68], [-3.846, 5.77, 0.68], [-3.846, 9.616, 0.68], [0.0, 1.923, 0.68], [0.0, 5.77, 0.68], [-7.693, 9.616, 0.68], [-7.693, 13.462, 0.68], [-1.923, 1.923, 2.04], [-1.923, 5.77, 2.04], [-9.616, 9.616, 2.04], [-9.616, 13.462, 2.04], [-5.77, 5.77, 2.04], [-5.77, 9.616, 2.04], [-1.923, 3.846, 3.4], [-1.923, 7.693, 3.4], [-9.616, 11.539, 3.4], [1.923, 3.846, 3.4], [-5.77, 7.693, 3.4], [-5.77, 11.539, 3.4], [-11.539, 11.539, 4.76], [0.0, 3.846, 4.76], [-7.693, 7.693, 4.76], [-7.693, 11.539, 4.76], [-3.846, 3.846, 4.76], [-3.846, 7.693, 4.76], [0.0, 1.922, 6.13], [0.004, 5.764, 6.13], [-7.677, 9.621, 6.118], [-7.666, 13.464, 6.117], [-3.884, 5.76, 6.112], [-3.855, 9.612, 6.118], [-1.959, 5.748, 7.442], [-9.59, 13.446, 7.464], [-9.586, 9.637, 7.485], [-5.764, 9.612, 7.491], [-1.954, 9.589, 7.498], [1.927, 5.748, 7.516], [-5.73, 11.56, 8.824], [-2.023, 7.628, 8.828], [-1.992, 3.86, 8.833], [-5.804, 7.676, 8.847], [1.958, 3.789, 8.845], [-9.512, 11.562, 8.861], [-0.114, 7.665, 10.161], [-0.042, 3.826, 10.132], [-11.418, 11.549, 10.214], [-7.7, 7.732, 10.236], [-3.929, 7.65, 10.248], [-7.579, 11.641, 10.239], [0.39, 5.801, 11.489], [-3.982, 9.617, 11.568], [-4.18, 5.667, 11.566], [-7.609, 9.711, 11.582], [-0.07, 1.945, 11.677], [-7.513, 13.513, 11.716], [1.957, 3.712, 11.976], [-2.226, 9.382, 13.073], [-9.358, 10.217, 13.058], [-5.77, 9.777, 13.089], [-2.804, 4.928, 13.27], [-0.41, 4.542, 13.293], [-7.697, 7.972, 14.055], [-1.955, 2.247, 14.05], [-4.327, 7.391, 14.134], [1.258, 1.56, 14.089], [-7.16, 12.229, 14.126], [-1.141, 6.93, 14.258], [3.186, 3.467, 15.657], [-9.034, 10.48, 15.727], [-2.493, 9.325, 15.786], [-5.751, 9.878, 15.75], [0.049, 4.184, 15.822], [-3.122, 4.875, 15.867], [-6.972, 13.116, 16.317], [1.379, 2.254, 16.302], [-7.593, 8.689, 16.338], [-3.926, 11.118, 16.338], [1.866, 5.387, 16.337], [-4.552, 6.692, 16.386], [-10.376, 12.363, 16.318], [-1.78, 2.951, 16.351], [-4.321, 8.108, 16.389], [-7.174, 11.687, 16.366], [-1.319, 6.08, 16.432], [-1.115, 7.51, 16.464], [-4.655, 5.119, 17.936], [-1.662, 4.522, 17.927], [-4.258, 9.627, 17.882], [-10.723, 10.879, 17.846], [-7.252, 10.198, 17.865], [1.77, 3.796, 17.862], [-2.841, 7.13, 17.927], [0.369, 6.365, 17.917], [-6.076, 7.632, 17.896], [-8.671, 12.719, 17.844], [-5.441, 12.193, 17.867], [-0.281, 1.946, 17.868], [-1.141, 7.459, 19.423], [-1.757, 2.947, 19.383], [-4.352, 8.096, 19.398], [-6.94, 13.187, 19.351], [-7.585, 8.716, 19.381], [1.409, 2.288, 19.371], [-4.572, 6.649, 19.397], [-1.332, 6.015, 19.415], [-3.939, 11.118, 19.385], [-10.343, 12.389, 19.372], [-7.167, 11.748, 19.363], [1.855, 5.347, 19.372], [-2.539, 9.298, 20.14], [-3.161, 4.812, 20.146], [-5.756, 9.916, 20.132], [3.225, 3.489, 20.115], [-8.97, 10.54, 20.098], [0.043, 4.15, 20.11], [-1.243, 6.735, 21.646], [-1.892, 2.225, 21.596], [-4.461, 7.375, 21.627], [-7.039, 12.461, 21.604], [-7.673, 7.995, 21.633], [1.297, 1.563, 21.619], [-2.64, 8.575, 22.378], [-3.28, 4.085, 22.37], [-5.857, 9.197, 22.384], [-8.44, 14.309, 22.344], [-9.058, 9.819, 22.348], [-0.074, 3.426, 22.336], [-3.047, 5.526, 22.364], [0.136, 4.871, 22.34], [-2.434, 10.018, 22.374], [-8.863, 11.26, 22.352], [-5.636, 10.636, 22.381], [3.334, 4.213, 22.353], [-2.971, 7.091, 23.866], [0.517, 6.39, 23.844], [-5.923, 7.664, 23.895], [-8.531, 12.737, 23.843], [-5.56, 12.167, 23.871], [-0.465, 1.922, 23.824], [-4.768, 5.098, 23.857], [-1.541, 4.546, 23.848], [-4.122, 9.673, 23.89], [-10.581, 10.888, 23.843], [-7.363, 10.155, 23.875], [1.598, 3.755, 23.837]]}}, {"contact_face": "(001)", "contact_strains_percent": [4.2, -4.2], "area_angstrom2": 88.8, "formula": "C48Co12Sc51Si94", "electron_barrier_eV": 0.35, "hole_barrier_eV": 0.77, "interface_energy_J_per_m2": 0.47, "rough_electron_barriers_at_the_semiconductors_upper_and_lower_faces_from_the_field_in_its_middle_eV": [0.25, 0.44], "depth_of_the_deepest_atom_whose_bonding_differs_from_the_bulks_angstrom": 5.5, "k_mesh": [4, 4, 1], "largest_force_eV_per_angstrom": 0.143, "relaxation_settled": true, "thickest_mixed_layer_angstrom": 2.4, "contact_atoms": 111, "contact_atoms_over_3.6_angstrom_from_the_semiconductors": 85, "structure_from_the_learned_potential": {"lattice_angstrom": [[3.846, 7.693, 0.0], [-7.693, 7.693, 0.0], [0.522, 5.579, 36.39]], "species": ["C", "C", "C", "C", "C", "C", "C", "C", "C", "C", "C", "C", "Sc", "Sc", "Sc", "Sc", "Sc", "Sc", "Sc", "Sc", "Sc", "Sc", "Sc", "Sc", "Si", "Si", "Si", "Si", "Si", "Sc", "Si", "Si", "Si", "Si", "Si", "Si", "Si", "Si", "Si", "Si", "Si", "Si", "Si", "Si", "Si", "Si", "Si", "Si", "Si", "Si", "Si", "Si", "Si", "Si", "Si", "Si", "Si", "Si", "Si", "Si", "Si", "Si", "Si", "Si", "Si", "Si", "Si", "Si", "Si", "Si", "Si", "Si", "Si", "Si", "Si", "Si", "Si", "Si", "Si", "Si", "Si", "Si", "Si", "Si", "Si", "Si", "Si", "Si", "Si", "Si", "Si", "Si", "Si", "Si", "Si", "Si", "Si", "Si", "Si", "Si", "Si", "Si", "Si", "Si", "Si", "Si", "Si", "Si", "Sc", "Sc", "Si", "Si", "Si", "Si", "Si", "Si", "Si", "Si", "Si", "Si", "Si", "Sc", "Sc", "Sc", "Sc", "Sc", "Sc", "Sc", "Sc", "Sc", "Sc", "Sc", "Sc", "C", "C", "C", "C", "C", "C", "C", "C", "C", "C", "C", "C", "Co", "Co", "Co", "Co", "Co", "Co", "Sc", "Sc", "Sc", "Sc", "Sc", "Sc", "C", "C", "C", "C", "C", "C", "C", "C", "C", "C", "C", "C", "Sc", "Sc", "Sc", "Sc", "Sc", "Sc", "Sc", "Sc", "Sc", "Sc", "Sc", "Sc", "C", "C", "C", "C", "C", "C", "C", "C", "C", "C", "C", "C", "Co", "Co", "Co", "Co", "Co", "Co", "Sc", "Sc", "Sc", "Sc", "Sc", "Sc"], "cartesian_positions_angstrom": [[-5.944, 9.771, -13.807], [-5.249, 11.042, -13.792], [-2.71, 8.48, -13.787], [-2.055, 9.767, -13.763], [-3.934, 5.89, -13.745], [-7.142, 7.172, -13.732], [-4.011, 13.625, -13.72], [-4.682, 4.669, -13.708], [-0.73, 4.564, -13.758], [0.467, 7.234, -13.766], [1.181, 8.487, -13.771], [-1.481, 3.337, -13.775], [1.454, 5.304, -13.162], [-1.719, 6.517, -13.203], [-4.945, 7.841, -13.146], [-0.451, 1.399, -13.116], [0.134, 10.419, -13.084], [-3.036, 11.698, -13.029], [-5.739, 10.435, -11.597], [-2.333, 9.019, -11.518], [-1.243, 3.854, -11.482], [-3.569, 14.251, -11.326], [-4.15, 5.422, -11.361], [0.906, 7.908, -11.487], [0.902, 5.322, -10.57], [-1.394, 6.428, -10.599], [-4.751, 8.073, -10.568], [-0.245, 1.479, -10.373], [-0.057, 10.293, -10.373], [-3.559, 11.554, -9.479], [-5.968, 9.442, -8.974], [-2.055, 1.971, -8.955], [-5.299, 5.83, -8.874], [-1.829, 9.626, -8.837], [-2.65, 5.792, -8.719], [2.344, 5.846, -8.853], [-1.943, 3.864, -7.542], [1.879, 7.734, -7.523], [-1.99, 7.707, -7.468], [-5.789, 7.657, -7.455], [-5.706, 11.531, -7.551], [-1.822, 11.549, -7.416], [3.801, 7.693, -6.128], [0.02, 3.859, -6.184], [-0.033, 7.666, -6.14], [0.069, 11.526, -6.076], [-3.878, 7.735, -6.092], [-3.814, 11.526, -6.124], [0.0, 1.923, -4.76], [0.0, 5.77, -4.76], [0.0, 9.616, -4.76], [-3.846, 5.77, -4.76], [-3.846, 9.616, -4.76], [-3.846, 13.462, -4.76], [-1.923, 13.462, -3.4], [-5.77, 9.616, -3.4], [1.923, 5.77, -3.4], [1.923, 9.616, -3.4], [-1.923, 5.77, -3.4], [-1.923, 9.616, -3.4], [-5.77, 7.693, -2.04], [-5.77, 11.539, -2.04], [1.923, 7.693, -2.04], [-1.923, 3.846, -2.04], [-1.923, 7.693, -2.04], [-1.923, 11.539, -2.04], [0.0, 11.539, -0.68], [-3.846, 7.693, -0.68], [-3.846, 11.539, -0.68], [3.846, 7.693, -0.68], [0.0, 3.846, -0.68], [0.0, 7.693, -0.68], [-3.846, 5.77, 0.68], [-3.846, 9.616, 0.68], [-3.846, 13.462, 0.68], [0.0, 1.923, 0.68], [0.0, 5.77, 0.68], [0.0, 9.616, 0.68], [1.923, 9.616, 2.04], [-1.923, 5.77, 2.04], [-1.923, 9.616, 2.04], [-1.923, 13.462, 2.04], [-5.77, 9.616, 2.04], [1.923, 5.77, 2.04], [-1.923, 3.846, 3.4], [-1.923, 7.693, 3.4], [-1.923, 11.539, 3.4], [-5.77, 7.693, 3.4], [-5.77, 11.539, 3.4], [1.923, 7.693, 3.4], [3.846, 7.693, 4.76], [0.0, 3.846, 4.76], [0.0, 7.693, 4.76], [0.0, 11.539, 4.76], [-3.846, 7.693, 4.76], [-3.846, 11.539, 4.76], [0.054, 1.953, 6.19], [0.101, 5.767, 6.088], [-0.038, 9.63, 6.103], [-3.904, 5.776, 6.18], [-3.833, 9.59, 6.116], [-3.911, 13.452, 6.031], [-5.712, 9.566, 7.5], [-1.831, 6.013, 7.388], [-1.952, 9.584, 7.5], [-2.113, 13.452, 7.476], [2.009, 5.79, 7.531], [-1.279, 2.25, 8.152], [0.719, 8.064, 8.234], [0.259, 11.43, 8.279], [-6.348, 7.692, 8.783], [-2.228, 11.507, 8.842], [-5.534, 11.499, 8.836], [-1.167, 4.497, 9.017], [-1.854, 7.743, 9.034], [3.076, 8.343, 9.93], [-0.345, 9.574, 10.388], [-3.811, 10.942, 10.395], [-2.964, 5.709, 10.433], [0.63, 4.427, 10.462], [-5.162, 6.908, 10.574], [-6.235, 9.539, 11.287], [-4.45, 13.456, 11.325], [-1.861, 3.199, 11.365], [-0.139, 6.961, 11.333], [-1.302, 11.994, 11.43], [-3.035, 8.388, 11.464], [2.634, 8.292, 12.868], [-0.55, 9.544, 13.038], [-3.813, 10.877, 13.053], [0.693, 4.436, 13.056], [-2.547, 5.713, 13.078], [-5.689, 7.007, 13.1], [-6.736, 8.962, 13.611], [-5.976, 10.174, 13.633], [-4.793, 12.809, 13.63], [0.438, 7.595, 13.619], [-4.098, 14.067, 13.628], [1.668, 10.199, 13.654], [-0.33, 6.384, 13.648], [-1.519, 3.784, 13.667], [-0.891, 12.741, 13.713], [-1.573, 11.475, 13.726], [-3.469, 7.668, 13.719], [-2.793, 8.94, 13.728], [-4.094, 6.356, 15.19], [-2.196, 10.215, 15.188], [-5.398, 11.495, 15.153], [-3.516, 15.357, 15.125], [-0.909, 5.083, 15.16], [1.074, 8.906, 15.13], [-2.847, 12.784, 15.183], [-4.755, 8.933, 15.198], [-0.267, 2.509, 15.168], [1.665, 6.371, 15.16], [0.38, 11.466, 15.192], [-1.532, 7.655, 15.194], [-0.89, 12.778, 16.644], [-2.819, 8.932, 16.651], [-6.028, 10.221, 16.627], [-4.108, 14.068, 16.622], [-1.528, 3.802, 16.634], [0.401, 7.648, 16.627], [-3.478, 7.641, 16.653], [-1.559, 11.494, 16.647], [-4.768, 12.772, 16.629], [-6.691, 8.925, 16.624], [-0.266, 6.358, 16.631], [1.662, 10.199, 16.632], [-5.726, 7.006, 17.412], [-3.797, 10.854, 17.427], [0.695, 4.442, 17.419], [2.619, 8.286, 17.418], [-2.508, 5.721, 17.425], [-0.58, 9.567, 17.418], [-1.226, 12.134, 18.886], [-3.156, 8.287, 18.886], [-6.356, 9.571, 18.871], [-4.432, 13.414, 18.873], [-1.862, 3.156, 18.878], [0.057, 7.003, 18.873], [-2.196, 14.053, 19.656], [-4.126, 10.206, 19.671], [0.376, 3.791, 19.667], [2.301, 7.638, 19.654], [-2.832, 5.071, 19.664], [-0.913, 8.92, 19.659], [-3.461, 11.498, 19.669], [-5.385, 7.653, 19.662], [2.961, 8.93, 19.658], [1.037, 5.084, 19.664], [-0.251, 10.213, 19.658], [-2.17, 6.363, 19.666], [-2.819, 12.775, 21.121], [-4.779, 8.94, 21.154], [-0.246, 2.511, 21.143], [1.673, 6.362, 21.12], [0.386, 11.488, 21.118], [-1.545, 7.642, 21.135], [-5.397, 11.484, 21.135], [-3.46, 15.348, 21.12], [1.012, 8.917, 21.104], [-0.887, 5.086, 21.119], [-2.204, 10.191, 21.113], [-4.099, 6.384, 21.117]]}, "structure_relaxed_in_r2scan": {"lattice_angstrom": [[3.846, 7.693, 0.0], [-7.693, 7.693, 0.0], [0.578, 5.616, 36.388]], "species": ["C", "C", "C", "C", "C", "C", "C", "C", "C", "C", "C", "C", "Sc", "Sc", "Sc", "Sc", "Sc", "Sc", "Sc", "Sc", "Sc", "Sc", "Sc", "Sc", "Si", "Si", "Si", "Si", "Si", "Sc", "Si", "Si", "Si", "Si", "Si", "Si", "Si", "Si", "Si", "Si", "Si", "Si", "Si", "Si", "Si", "Si", "Si", "Si", "Si", "Si", "Si", "Si", "Si", "Si", "Si", "Si", "Si", "Si", "Si", "Si", "Si", "Si", "Si", "Si", "Si", "Si", "Si", "Si", "Si", "Si", "Si", "Si", "Si", "Si", "Si", "Si", "Si", "Si", "Si", "Si", "Si", "Si", "Si", "Si", "Si", "Si", "Si", "Si", "Si", "Si", "Si", "Si", "Si", "Si", "Si", "Si", "Si", "Si", "Si", "Si", "Si", "Si", "Si", "Si", "Si", "Si", "Si", "Si", "Sc", "Sc", "Si", "Si", "Si", "Si", "Si", "Si", "Si", "Si", "Si", "Si", "Si", "Sc", "Sc", "Sc", "Sc", "Sc", "Sc", "Sc", "Sc", "Sc", "Sc", "Sc", "Sc", "C", "C", "C", "C", "C", "C", "C", "C", "C", "C", "C", "C", "Co", "Co", "Co", "Co", "Co", "Co", "Sc", "Sc", "Sc", "Sc", "Sc", "Sc", "C", "C", "C", "C", "C", "C", "C", "C", "C", "C", "C", "C", "Sc", "Sc", "Sc", "Sc", "Sc", "Sc", "Sc", "Sc", "Sc", "Sc", "Sc", "Sc", "C", "C", "C", "C", "C", "C", "C", "C", "C", "C", "C", "C", "Co", "Co", "Co", "Co", "Co", "Co", "Sc", "Sc", "Sc", "Sc", "Sc", "Sc"], "cartesian_positions_angstrom": [[-5.965, 9.733, -13.824], [-5.286, 10.999, -13.814], [-2.724, 8.439, -13.798], [-2.084, 9.717, -13.777], [-3.965, 5.857, -13.79], [-7.198, 7.133, -13.768], [-4.014, 13.57, -13.753], [-4.668, 4.629, -13.743], [-0.783, 4.522, -13.758], [0.459, 7.195, -13.764], [1.149, 8.441, -13.784], [-1.489, 3.286, -13.787], [1.444, 5.25, -13.145], [-1.765, 6.479, -13.186], [-4.975, 7.789, -13.151], [-0.452, 1.355, -13.118], [0.104, 10.368, -13.099], [-3.053, 11.653, -13.033], [-5.716, 10.357, -11.598], [-2.384, 8.991, -11.505], [-1.248, 3.798, -11.479], [-3.552, 14.202, -11.379], [-4.218, 5.373, -11.378], [0.87, 7.858, -11.479], [0.842, 5.322, -10.573], [-1.468, 6.345, -10.601], [-4.832, 7.935, -10.577], [-0.201, 1.426, -10.365], [-0.087, 10.258, -10.371], [-3.575, 11.555, -9.422], [-5.917, 9.513, -8.95], [-2.048, 1.959, -8.969], [-5.242, 5.842, -8.85], [-1.859, 9.595, -8.831], [-2.679, 5.801, -8.677], [2.317, 5.84, -8.878], [-1.919, 3.861, -7.551], [1.878, 7.716, -7.533], [-1.977, 7.701, -7.435], [-5.772, 7.689, -7.466], [-5.714, 11.564, -7.512], [-1.819, 11.524, -7.41], [3.815, 7.699, -6.139], [0.018, 3.859, -6.168], [-0.019, 7.667, -6.132], [0.084, 11.517, -6.085], [-3.878, 7.743, -6.079], [-3.81, 11.527, -6.114], [0.0, 1.923, -4.76], [0.0, 5.77, -4.76], [0.0, 9.616, -4.76], [-3.846, 5.77, -4.76], [-3.846, 9.616, -4.76], [-3.846, 13.462, -4.76], [-1.923, 13.462, -3.4], [-5.77, 9.616, -3.4], [1.923, 5.77, -3.4], [1.923, 9.616, -3.4], [-1.923, 5.77, -3.4], [-1.923, 9.616, -3.4], [-5.77, 7.693, -2.04], [-5.77, 11.539, -2.04], [1.923, 7.693, -2.04], [-1.923, 3.846, -2.04], [-1.923, 7.693, -2.04], [-1.923, 11.539, -2.04], [0.0, 11.539, -0.68], [-3.846, 7.693, -0.68], [-3.846, 11.539, -0.68], [3.846, 7.693, -0.68], [0.0, 3.846, -0.68], [0.0, 7.693, -0.68], [-3.846, 5.77, 0.68], [-3.846, 9.616, 0.68], [-3.846, 13.462, 0.68], [0.0, 1.923, 0.68], [0.0, 5.77, 0.68], [0.0, 9.616, 0.68], [1.923, 9.616, 2.04], [-1.923, 5.77, 2.04], [-1.923, 9.616, 2.04], [-1.923, 13.462, 2.04], [-5.77, 9.616, 2.04], [1.923, 5.77, 2.04], [-1.923, 3.846, 3.4], [-1.923, 7.693, 3.4], [-1.923, 11.539, 3.4], [-5.77, 7.693, 3.4], [-5.77, 11.539, 3.4], [1.923, 7.693, 3.4], [3.846, 7.693, 4.76], [0.0, 3.846, 4.76], [0.0, 7.693, 4.76], [0.0, 11.539, 4.76], [-3.846, 7.693, 4.76], [-3.846, 11.539, 4.76], [0.062, 1.964, 6.229], [0.09, 5.758, 6.095], [0.004, 9.636, 6.069], [-3.911, 5.771, 6.158], [-3.806, 9.594, 6.13], [-3.918, 13.455, 6.025], [-5.687, 9.587, 7.525], [-1.854, 6.015, 7.385], [-1.897, 9.596, 7.468], [-2.114, 13.458, 7.453], [2.01, 5.813, 7.525], [-1.233, 2.271, 8.256], [0.759, 8.157, 8.217], [0.294, 11.367, 8.248], [-6.314, 7.687, 8.791], [-2.184, 11.516, 8.808], [-5.474, 11.543, 8.844], [-1.133, 4.53, 9.03], [-1.824, 7.757, 8.964], [3.117, 8.329, 10.008], [-0.322, 9.579, 10.412], [-3.73, 10.953, 10.402], [-2.897, 5.674, 10.476], [0.676, 4.428, 10.469], [-5.124, 6.872, 10.573], [-6.204, 9.522, 11.327], [-4.386, 13.458, 11.338], [-1.858, 3.185, 11.394], [-0.063, 6.991, 11.322], [-1.235, 11.977, 11.438], [-2.984, 8.356, 11.445], [2.675, 8.288, 12.904], [-0.528, 9.531, 13.05], [-3.761, 10.85, 13.057], [0.74, 4.438, 13.062], [-2.489, 5.716, 13.084], [-5.617, 7.002, 13.103], [-6.68, 8.951, 13.646], [-5.944, 10.164, 13.655], [-4.728, 12.797, 13.657], [0.485, 7.583, 13.637], [-4.056, 14.053, 13.648], [1.71, 10.197, 13.684], [-0.264, 6.379, 13.671], [-1.484, 3.773, 13.689], [-0.856, 12.727, 13.726], [-1.531, 11.472, 13.744], [-3.422, 7.664, 13.736], [-2.761, 8.926, 13.745], [-4.05, 6.345, 15.195], [-2.162, 10.209, 15.192], [-5.336, 11.478, 15.143], [-3.46, 15.348, 15.127], [-0.876, 5.08, 15.158], [1.106, 8.9, 15.139], [-2.792, 12.777, 15.198], [-4.703, 8.918, 15.219], [-0.223, 2.509, 15.182], [1.711, 6.358, 15.18], [0.416, 11.459, 15.206], [-1.495, 7.651, 15.215], [-0.856, 12.774, 16.647], [-2.787, 8.932, 16.656], [-5.997, 10.217, 16.621], [-4.077, 14.067, 16.619], [-1.5, 3.804, 16.627], [0.433, 7.65, 16.623], [-3.429, 7.622, 16.656], [-1.513, 11.477, 16.648], [-4.713, 12.752, 16.62], [-6.64, 8.908, 16.617], [-0.219, 6.346, 16.629], [1.712, 10.184, 16.628], [-5.677, 6.998, 17.415], [-3.749, 10.846, 17.428], [0.739, 4.434, 17.408], [2.662, 8.278, 17.416], [-2.465, 5.711, 17.43], [-0.54, 9.56, 17.423], [-1.186, 12.128, 18.885], [-3.114, 8.279, 18.887], [-6.316, 9.563, 18.87], [-4.393, 13.408, 18.871], [-1.82, 3.149, 18.876], [0.097, 6.994, 18.875], [-2.15, 14.044, 19.662], [-4.083, 10.194, 19.67], [0.415, 3.778, 19.66], [2.339, 7.627, 19.658], [-2.786, 5.055, 19.674], [-0.864, 8.903, 19.667], [-3.43, 11.498, 19.667], [-5.357, 7.659, 19.668], [2.987, 8.93, 19.66], [1.06, 5.083, 19.655], [-0.227, 10.216, 19.667], [-2.149, 6.366, 19.675], [-2.783, 12.768, 21.12], [-4.735, 8.933, 21.158], [-0.214, 2.503, 21.138], [1.696, 6.357, 21.121], [0.417, 11.482, 21.14], [-1.508, 7.633, 21.151], [-5.361, 11.478, 21.104], [-3.428, 15.336, 21.11], [1.048, 8.918, 21.092], [-0.857, 5.072, 21.101], [-2.157, 10.185, 21.093], [-4.067, 6.372, 21.102]]}}], "notes_on_the_results": {"notes": ["at electron barriers under 0.11 eV the Fermi level is inside r²SCAN's own conduction band, whose electrons may hold the barrier up", "in all of its cells the two crystals have mixed, so the interface isn't abrupt: the barrier there is that of the mixed layer found, and not of the contact's own crystal and face, and the interface energy includes the heat of that reaction, as far as this thin cell and short search let it go", "the search could add or remove atoms at the chemical potentials given, as if from a reservoir, and the interface energy includes what that gained; had the two crystals been their only source, with pure elements left over, the same cells would give 1.81 J/m², or less if those elements reacted in turn"]}, "run_times": ["structure search with the learned potential PET-MAD, 4 runs (147 to 230 atoms): 964 to 1,302 s each on 16 vCPUs (AMD EPYC, Intel Xeon).", "r²SCAN relaxation in our DFT code, 2 runs (205 to 230 atoms): 933 to 1,464 s each on 16 vCPUs (AMD EPYC, Intel Xeon).", "r²SCAN single point in our DFT code (230 atoms): 2,173 s on 16 vCPUs (AMD EPYC).", "r²SCAN single point in our DFT code (205 atoms): 333 s on 16 vCPUs (AMD EPYC)."]}